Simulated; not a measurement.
{"formula": "YRh3In2", "space_group": "P-3m1", "property": "relaxed structure and formation energy", "method": {"name": "r²SCAN", "program": "dft", "known_error": "On alloys and other crystals with few anions or none in our tests, it missed measured formation enthalpies by 0.05 eV per atom and volumes by 1.5% on average. Its competing phases and elements may have used any of our builds. Put on one zero, their energies agreed within 0.13 meV per atom in nine of ten, but about one magnetic run in fifty ended in another state."}, "notes": ["A learned potential took the relaxation's first steps, and DFT finished it. No distortion of lower symmetry was looked for, except any that an order of spins or orbitals brings, so the crystal may be unstable against one.", "The hull is built from a list of measured and predicted phases of these elements, in the same method. Most of those were relaxed by a learned potential and then loosely by DFT, which in a few left the potential's cell as it was.", "In our tests the cohesive energies of 22 transition metals missed by 0.4 eV per atom on average, and a compound carries its elements' errors in proportion.", "The states at the Fermi level are averaged over about 0.1 eV.", "A label such as Rh1 counts that element's sites, in the structure's order.", "The formation energy is relative to hcp Y (ferromagnetic in r²SCAN, unlike the real metal; the moments lower that metal by about 40 meV per Y atom), fcc Rh and tetragonal In.", "Our list of phases has no other structure of this formula, so none was compared."], "values": {"formation_energy_eV_per_atom": -0.715, "energy_above_hull_meV_per_atom": 11, "cohesive_energy_eV_per_atom": 4.92, "band_gap_eV": 0.0, "states_at_fermi_level_per_eV_per_atom": 0.3, "unenhanced_sommerfeld_coefficient_mJ_per_K2_per_mol_of_atoms": 0.7, "density_g_per_cm3": 9.94, "volume_Å3_per_atom": 17.46, "magnetic_order": "none", "dimensions_of_bonding": 3, "is_polar": false, "nearest_neighbours_Å": {"Rh–In": 2.71, "Y–Rh": 2.84}, "neighbours": {"Y": "8 Rh at 2.84 to 2.88 Å and 6 In (3 at 3.25 and 3 at 3.29 Å)", "Rh1": "5 In (1 at 2.71, 3 at 2.79 and 1 at 2.96 Å), 3 Y at 2.86 Å and 6 Rh (3 at 3.24 and 3 at 3.34 Å)", "Rh2": "7 In (1 at 2.75, 3 at 2.80 and 3 at 2.85 Å), 1 Y at 2.88 Å and 6 Rh (3 at 3.18 and 3 at 3.24 Å)", "Rh3": "4 In (3 at 2.83 and 1 at 2.84 Å), 4 Y (3 at 2.84 and 1 at 2.87 Å) and 6 Rh (3 at 3.27 and 3 at 3.34 Å)", "In1": "8 Rh (6 at 2.83 and 2 at 2.96 Å) and 6 Y at 3.29 Å", "In2": "8 Rh (2 at 2.71 and 6 at 2.80 Å) and 6 In at 3.26 Å", "In3": "8 Rh at 2.75 to 2.85 Å, 3 Y at 3.25 Å and 3 In at 3.26 Å"}, "lowest_mixture_of_other_formulas": [{"formula": "YRh4In3", "space_group": "P4/mmm", "share_of_atoms": 0.667, "formation_energy_eV_per_atom": -0.684, "structure_is_by_analogy": true}, {"formula": "YRh2In", "space_group": "Fm-3m", "share_of_atoms": 0.333, "formation_energy_eV_per_atom": -0.81, "structure_is_from": "the Materials Project"}], "energy_above_that_mixture_meV_per_atom": 11}, "structure": {"cell": {"a": 4.618, "c": 11.343}, "sites": [["Y", "2d", "1/3", "2/3", 0.1697], ["Rh", "2c", 0, 0, 0.2607], ["Rh", "2d", "1/3", "2/3", 0.4233], ["Rh", "2d", "1/3", "2/3", 0.9165], ["In", "1a", 0, 0, 0], ["In", "1b", 0, 0, 0.5], ["In", "2d", "1/3", "2/3", 0.6658]], "relaxed_in": "r²SCAN", "before_relaxation": {"source": "a calculated one from the Alexandria database", "space_group": "P-3m1", "cell": {"a": 4.663, "c": 11.422}, "sites": [["Y", "2d", "1/3", "2/3", 0.1693], ["Rh", "2c", 0, 0, 0.2597], ["Rh", "2d", "1/3", "2/3", 0.4233], ["Rh", "2d", "1/3", "2/3", 0.9163], ["In", "1a", 0, 0, 0], ["In", "1b", 0, 0, 0.5], ["In", "2d", "1/3", "2/3", 0.6665]]}}, "notes_on_the_results": {"notes": ["The relaxed crystal is itself among the listed phases, one from Alexandria.", "No lower state came from starting with parallel spins.", "Its electrons could fill whole bands, but these overlap the next by at least 1.92 eV."]}, "run_times": {"relaxation_and_ground_state": ["The learned potential PET-MAD, first guess at the structure, which DFT may not use (12 atoms): 14 s on 4 vCPUs (AMD EPYC).", "r²SCAN single point, 5 runs (12 atoms): from 9 s (192 k-points, light settings) to 33 s (605 k-points) on 4 vCPUs (Intel Xeon 6975P-C), summing to 82 s.", "r²SCAN relaxation (12 atoms, 243 k-points, 5 steps): 16 s on 4 vCPUs (Intel Xeon 6975P-C).", "r²SCAN single point with band energies (12 atoms, 243 k-points, bands at 139 k-points): 28 s on 4 vCPUs (Intel Xeon 6975P-C).", "Together these used 9.3 vCPU-minutes."]}}